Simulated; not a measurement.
{"formula": "C10H7F3N2O2", "space_group": "P2_1", "property": "orbital make-up of the electronic states", "method": {"name": "r²SCAN+rVV10, with Löwdin's projections of the states", "program": "our DFT code", "known_error": "In our tests on 61 crystals, our DFT code and VASP agreed within 0.05 eV on a centre and 1 point on a share nine times in ten, but another choice of orbitals often changes a share by 10 to 60% of itself, and typically moves a centre by 0.1 eV, or by 0.3 for an early metal's d and 0.7 for a metal's p."}, "notes": ["Our DFT code projects the states on free atoms' orbitals, made orthogonal by Löwdin's method, and our own script averages over energy, so counts and shares are approximate.", "A shell's centre is the mean energy of the middle 80% of its filled states, over all its element's atoms, and its marks are the means around their 10% and 90% points. Its count includes its share of the bonds, so a formally empty shell has one too.", "What a shell has below the lowest energy that is counted, as in the 2s bands of N, O and F, is left out, so its count can be short.", "Energies are from the valence-band top, and states are counted down to −12 eV. A shell may have gaps between its marks, so its centre is a mean and needn't be a level. Weight in a distant band can pull a mark far out, and the centre too.", "The shares of the highest filled and the lowest empty state are means over any states that are degenerate with them. Those within 0.3 eV can differ, since a flatter band nearby can outweigh that state.", "The rest of the states lies in shells that aren't named, such as most elements' outer s, or in no orbital, as between the atoms.", "The remaining notes are on the crystal's structure and ground state.", "In a crystal of molecules, the gap in r²SCAN+rVV10 was typically 35 to 45% narrower than by G₀W₀ in our tests."], "structure": {"cell": {"a": 7.837, "b": 6.558, "c": 9.986, "beta": 94.39}, "sites": [["C", "2a", 0.0627, 0, 0.3384], ["C", "2a", 0.2275, 0.8293, 0.0632], ["C", "2a", 0.2406, 0.8631, 0.9272], ["C", "2a", 0.2482, 0.947, 0.3052], ["C", "2a", 0.2659, 0.9852, 0.1556], ["C", "2a", 0.2914, 0.0528, 0.8824], ["C", "2a", 0.2738, 0.7306, 0.3355], ["C", "2a", 0.3153, 0.1762, 0.1107], ["C", "2a", 0.3279, 0.209, 0.9742], ["C", "2a", 0.3673, 0.0785, 0.3998], ["H", "2a", 0.2125, 0.741, 0.8562], ["H", "2a", 0.1878, 0.6807, 0.097], ["H", "2a", 0.3026, 0.0788, 0.7764], ["H", "2a", 0.3437, 0.3002, 0.1806], ["H", "2a", 0.3677, 0.3573, 0.9399], ["H", "2a", 0.3306, 0.2383, 0.395], ["H", "2a", 0.3708, 0.0227, 0.5029], ["O", "2a", 0.3706, 0.7237, 0.6403], ["O", "2a", 0.3963, 0.3965, 0.661], ["N", "2a", 0.291, 0.5592, 0.3573], ["N", "2a", 0.452, 0.5654, 0.6379], ["F", "2a", 0.0501, 0.388, 0.7364], ["F", "2a", 0.0302, 0.1966, 0.3135], ["F", "2a", 0.0401, 0.9644, 0.468]], "relaxed_in": "r²SCAN+rVV10", "starting_structure": "a measured one from the Crystallography Open Database"}, "values": {"filled_shells": {"C 2p": {"electrons_per_atom": 2.7, "centre_eV": -4.65, "lower_mark_eV": -9.5, "upper_mark_eV": -0.6}, "H 1s": {"electrons_per_atom": 0.7, "centre_eV": -5.27, "lower_mark_eV": -9.3, "upper_mark_eV": -2.3}, "O 2p": {"electrons_per_atom": 4.4, "centre_eV": -3.58, "lower_mark_eV": -8.4, "upper_mark_eV": -1.3}, "N 2p": {"electrons_per_atom": 2.7, "centre_eV": -4.65, "lower_mark_eV": -8.3, "upper_mark_eV": -2.4}, "F 2p": {"electrons_per_atom": 5.3, "centre_eV": -5.85, "lower_mark_eV": -9.8, "upper_mark_eV": -4.0}}, "shares_within_0.3_eV_of_the_valence_band_top_percent": {"C 2p": 98, "F 2p": 1, "the rest": 1}, "shares_within_0.3_eV_of_the_conduction_band_bottom_percent": {"O 2p": 53, "N 2p": 39, "H 1s": 3, "C 2p": 3, "the rest": 3}, "shares_of_the_highest_filled_state_percent": {"C 2p": 99}, "shares_of_the_lowest_empty_state_percent": {"O 2p": 53, "N 2p": 38, "H 1s": 4, "C 2p": 2, "the rest": 3}}, "ground_state": {"method": "r²SCAN+rVV10", "program": "our DFT code", "energy_above_hull_meV_per_atom": 446, "magnetic_order": "none"}, "notes_on_the_results": {"notes": ["The remaining notes are on the crystal's structure and ground state.", "Its volume ends 9% smaller than in the measured structure from which it began. The calculation leaves out thermal and zero-point expansion."]}, "run_times": {"this_property": ["Our DFT code, r²SCAN+rVV10 single point with density of states (48 atoms, 48 k-points, 378-point k-mesh for the density of states): 4.8 min on 16 vCPUs (Intel Xeon)."]}}